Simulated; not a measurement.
{"material": "amorphous Hf₀.₇La₀.₃O₁.₅₉N₀.₁₈ on 4H-SiC", "family": "amorphous insulators on GaN and silicon carbide", "design": {"channel": "4H-SiC", "host": "Hf", "guest": "La", "share": 0.3, "nitrogen": 0.1}, "what": "one cell of amorphous Hf₀.₇La₀.₃O₁.₅₉N₀.₁₈", "formula": "Hf24La10N6O54", "method": "Quenched from the melt with the learned potential PET-MAD, which also gave the vibrations, and relaxed with its cell in r²SCAN (our DFT code). The gap with vibrations is from one snapshot, so its difference from the gap at rest is noisy. A gap is at Γ. It passes over one filled level for every 20 anions, and up to as many empty ones that are spread over fewer than ten atoms. The optical permittivity is from r²SCAN in VASP.", "check_against_measurements": {"summary": "Barriers for holes were compared with 18 photoemission values from three groups, mostly of simple oxides on GaN. A change of insulator within one group's values was 0.63 eV off, against 1.03 eV for predicting no change, but among the metal oxides alone it was hardly better than predicting no change. Barriers for electrons failed the same check (1.6 eV off, no better than no change), and oxynitrides, the interface's own dipole and the other properties are unchecked.", "properties": {"barrier for holes": {"bar": "missed, with an error in a change of 0.63 eV, where 0.5 was allowed and predicting no change gives 1.03", "least_change_taken_as_resolved": "0.65 eV"}}, "failed": {"barrier for electrons": "an error in a change of 1.63 eV, against a bar of 0.50 and 1.60 for predicting no change"}}, "known_limit": "Against 12 measured cases on GaN and SiC, ten of this method's conduction edges were within about 0.8 eV, as often high as low. MgO's was about 3 eV too low, and that of an oxide of Al and Ti 1.5 eV too high. So a change in the barrier for electrons between insulators was no better than predicting none.", "caveats": ["By our own rule, a cell is partly crystallised if its cations' strongest Bragg peak is over half a perfect crystal's. Glassy ones have 0.15 to 0.4 of it, and some lie between.", "The hybrid's gaps of these glasses can miss those of real films by about 2 eV either way. Silica's is 9.9 eV against a measured 8.9 (Afanas'ev and Stesmans, 2000), and MgO's barriers on GaN are 2.3 eV for holes and 0.1 for electrons, against a measured 1.2 and 2.8 (Supardan and colleagues, 2019)."], "quench_ps": 13.8, "partly_crystallised": false, "density_g_cm3": 7.871, "optical_permittivity_zz": 4.184, "gap_ev": {"r2scan": 3.522, "hse06": 4.371, "dielectric_dependent_pbe0": 5.028, "dielectric_dependent_pbe0_with_vibrations": 4.819}, "cations": {"Hf": {"anions_around": 6.083, "median_bond_angstrom": 2.111}, "La": {"anions_around": 6.2, "median_bond_angstrom": 2.479}}, "largest_force_left_ev_angstrom": 0.013, "structure_from_learned_potential": {"lattice_angstrom": [[11.188, 0.0, 0.0], [0.0, 11.188, 0.0], [0.0, 0.0, 11.188]], "sites_fractional": [["Hf", 0.1183, 0.4067, 0.7128], ["O", 0.6019, 0.7495, 0.0247], ["La", 0.3821, 0.7706, 0.1035], ["Hf", 0.1502, 0.757, 0.6771], ["O", 0.3073, 0.7229, 0.2784], ["Hf", 0.883, 0.4165, 0.4846], ["La", 0.6286, 0.0762, 0.8182], ["La", 0.5883, 0.4886, 0.5789], ["O", 0.1036, 0.8649, 0.4956], ["Hf", 0.5829, 0.4145, 0.8896], ["O", 0.8749, 0.2145, 0.454], ["O", 0.2771, 0.3696, 0.6161], ["Hf", 0.5143, 0.9575, 0.5601], ["O", 0.4944, 0.3027, 0.2096], ["N", 0.2082, 0.121, 0.5653], ["O", 0.4465, 0.1207, 0.6064], ["O", 0.9401, 0.4688, 0.6894], ["Hf", 0.3484, 0.2401, 0.4938], ["N", 0.784, 0.5463, 0.181], ["O", 0.1501, 0.5687, 0.6429], ["Hf", 0.8756, 0.6183, 0.7567], ["O", 0.8893, 0.9975, 0.2984], ["Hf", 0.242, 0.5107, 0.4923], ["O", 0.4188, 0.5555, 0.467], ["O", 0.6895, 0.3816, 0.0414], ["La", 0.5351, 0.0889, 0.214], ["La", 0.5783, 0.7462, 0.7755], ["O", 0.9147, 0.3241, 0.9411], ["Hf", 0.9475, 0.5803, 0.2646], ["La", 0.2169, 0.0849, 0.1336], ["O", 0.1717, 0.9227, 0.7419], ["Hf", 0.6532, 0.676, 0.1797], ["O", 0.1728, 0.7055, 0.8517], ["Hf", 0.6552, 0.3885, 0.2248], ["O", 0.124, 0.5524, 0.3464], ["O", 0.7646, 0.3567, 0.6091], ["La", 0.9901, 0.0219, 0.8295], ["Hf", 0.0874, 0.3006, 0.994], ["O", 0.2861, 0.5781, 0.0699], ["Hf", 0.8225, 0.3113, 0.7774], ["O", 0.5319, 0.7716, 0.5616], ["O", 0.5286, 0.5343, 0.174], ["O", 0.7891, 0.7995, 0.1704], ["O", 0.8224, 0.1349, 0.8094], ["O", 0.3845, 0.9743, 0.1012], ["O", 0.924, 0.939, 0.0264], ["N", 0.1505, 0.1401, 0.9324], ["O", 0.0134, 0.2499, 0.715], ["O", 0.0186, 0.4734, 0.1056], ["O", 0.0179, 0.2207, 0.1546], ["Hf", 0.8495, 0.4764, 0.0174], ["Hf", 0.7468, 0.8861, 0.0152], ["O", 0.7622, 0.4882, 0.8504], ["O", 0.938, 0.3875, 0.3066], ["La", 0.8842, 0.8671, 0.5157], ["O", 0.3598, 0.9042, 0.4598], ["O", 0.5772, 0.0308, 0.4021], ["O", 0.5259, 0.5442, 0.7782], ["O", 0.973, 0.7568, 0.6837], ["O", 0.6784, 0.0005, 0.618], ["O", 0.7244, 0.2147, 0.2474], ["O", 0.7423, 0.8653, 0.8424], ["N", 0.1416, 0.9207, 0.257], ["Hf", 0.3805, 0.4244, 0.1242], ["O", 0.5397, 0.7626, 0.2855], ["O", 0.9594, 0.7587, 0.3386], ["O", 0.3316, 0.1243, 0.3412], ["O", 0.7052, 0.4141, 0.3952], ["O", 0.2225, 0.3235, 0.139], ["O", 0.9544, 0.0272, 0.6087], ["O", 0.2744, 0.3678, 0.3746], ["O", 0.4671, 0.9324, 0.749], ["O", 0.9324, 0.6208, 0.9314], ["Hf", 0.8964, 0.1715, 0.2789], ["Hf", 0.1235, 0.5961, 0.9846], ["O", 0.6491, 0.0257, 0.0352], ["O", 0.0648, 0.3678, 0.5048], ["N", 0.1425, 0.439, 0.8867], ["Hf", 0.1448, 0.7509, 0.3518], ["O", 0.5071, 0.3174, 0.4979], ["Hf", 0.4227, 0.7303, 0.4223], ["Hf", 0.0342, 0.1758, 0.5508], ["La", 0.2977, 0.0718, 0.759], ["Hf", 0.1141, 0.3412, 0.2919], ["N", 0.632, 0.2827, 0.7867], ["O", 0.0854, 0.1711, 0.361], ["O", 0.2487, 0.7008, 0.5044], ["O", 0.7329, 0.659, 0.6667], ["Hf", 0.2165, 0.0053, 0.4215], ["O", 0.0538, 0.7038, 0.148], ["O", 0.8823, 0.5812, 0.4381], ["La", 0.6692, 0.1911, 0.5054], ["Hf", 0.9703, 0.8718, 0.1899], ["O", 0.4301, 0.3698, 0.972]]}, "structure_after_r2scan": {"lattice_angstrom": [[11.311, 0.055, 0.001], [0.055, 11.241, -0.09], [0.001, -0.09, 10.986]], "sites_fractional": [["Hf", 0.1186, 0.4069, 0.7095], ["O", 0.604, 0.7507, 0.0187], ["La", 0.3823, 0.7709, 0.0976], ["Hf", 0.1478, 0.7558, 0.6756], ["O", 0.306, 0.7269, 0.2763], ["Hf", 0.8831, 0.4194, 0.4902], ["La", 0.6336, 0.0763, 0.815], ["La", 0.5856, 0.485, 0.5794], ["O", 0.1094, 0.8612, 0.4999], ["Hf", 0.5851, 0.4155, 0.8949], ["O", 0.8752, 0.2189, 0.4561], ["O", 0.2788, 0.3705, 0.6154], ["Hf", 0.5174, 0.9564, 0.5553], ["O", 0.4934, 0.306, 0.2118], ["N", 0.2085, 0.1227, 0.567], ["O", 0.4487, 0.1189, 0.6055], ["O", 0.9399, 0.4718, 0.688], ["Hf", 0.3485, 0.2381, 0.4911], ["N", 0.7822, 0.5478, 0.1836], ["O", 0.1498, 0.5687, 0.6439], ["Hf", 0.8747, 0.6194, 0.7588], ["O", 0.8886, 0.0048, 0.2985], ["Hf", 0.2437, 0.5096, 0.4916], ["O", 0.4186, 0.5527, 0.4632], ["O", 0.6955, 0.3764, 0.0441], ["La", 0.5309, 0.0932, 0.2074], ["La", 0.5813, 0.7459, 0.7754], ["O", 0.9171, 0.3248, 0.9401], ["Hf", 0.9422, 0.583, 0.2697], ["La", 0.211, 0.0837, 0.1391], ["O", 0.175, 0.9194, 0.7461], ["Hf", 0.6523, 0.6775, 0.1765], ["O", 0.1697, 0.7061, 0.8565], ["Hf", 0.6529, 0.3907, 0.2264], ["O", 0.1229, 0.5506, 0.347], ["O", 0.7631, 0.3573, 0.6106], ["La", 0.9927, 0.0199, 0.8299], ["Hf", 0.0897, 0.2997, 0.9914], ["O", 0.2857, 0.578, 0.0713], ["Hf", 0.8219, 0.3103, 0.7787], ["O", 0.5353, 0.7705, 0.557], ["O", 0.5299, 0.5343, 0.1648], ["O", 0.7864, 0.7999, 0.1729], ["O", 0.824, 0.1345, 0.8037], ["O", 0.3815, 0.975, 0.0963], ["O", 0.9234, 0.9366, 0.0266], ["N", 0.1509, 0.1383, 0.9281], ["O", 0.0102, 0.2542, 0.7129], ["O", 0.0193, 0.4739, 0.1113], ["O", 0.0156, 0.2231, 0.149], ["Hf", 0.8521, 0.4756, 0.02], ["Hf", 0.7491, 0.8844, 0.0139], ["O", 0.7618, 0.4902, 0.8544], ["O", 0.9345, 0.3885, 0.3086], ["La", 0.8741, 0.8661, 0.5237], ["O", 0.3609, 0.902, 0.4643], ["O", 0.5731, 0.031, 0.3947], ["O", 0.5275, 0.5453, 0.7833], ["O", 0.9719, 0.7573, 0.6875], ["O", 0.6847, 0.9947, 0.607], ["O", 0.7226, 0.2179, 0.253], ["O", 0.7484, 0.8606, 0.8383], ["N", 0.1373, 0.9211, 0.2594], ["Hf", 0.3791, 0.4249, 0.1246], ["O", 0.5363, 0.7588, 0.2839], ["O", 0.9561, 0.7628, 0.3453], ["O", 0.3281, 0.1187, 0.34], ["O", 0.7041, 0.4228, 0.3989], ["O", 0.2226, 0.3226, 0.1359], ["O", 0.9582, 0.0274, 0.6046], ["O", 0.2734, 0.3663, 0.3717], ["O", 0.4757, 0.9326, 0.7477], ["O", 0.9329, 0.62, 0.9361], ["Hf", 0.8968, 0.1779, 0.2767], ["Hf", 0.1229, 0.5962, 0.9878], ["O", 0.6506, 0.024, 0.0314], ["O", 0.0654, 0.3692, 0.5045], ["N", 0.142, 0.4398, 0.8866], ["Hf", 0.1435, 0.7471, 0.3487], ["O", 0.507, 0.3121, 0.4941], ["Hf", 0.4206, 0.7269, 0.4228], ["Hf", 0.0342, 0.1763, 0.5486], ["La", 0.3006, 0.0685, 0.7629], ["Hf", 0.1112, 0.3481, 0.2897], ["N", 0.6339, 0.2834, 0.7894], ["O", 0.0827, 0.1769, 0.3568], ["O", 0.2503, 0.6975, 0.5045], ["O", 0.7334, 0.6551, 0.6653], ["Hf", 0.2168, 0.9983, 0.4272], ["O", 0.0546, 0.7035, 0.1568], ["O", 0.8845, 0.5842, 0.4451], ["La", 0.671, 0.1897, 0.4991], ["Hf", 0.967, 0.8736, 0.1948], ["O", 0.4314, 0.3668, 0.9712]]}, "run_times": ["r²SCAN and HSE06 on the channel's crystal in our DFT code (8 atoms): 8 s on 16 vCPUs (Intel Xeon).", "melt, quench and vibrations of the glass with PET-MAD, 6 runs (94 atoms): 1,290 to 2,328 s each on 4 vCPUs (AMD EPYC, Intel Xeon).", "r²SCAN relaxation of the glass in our DFT code, 6 runs (94 atoms): 141 to 1,200 s each on 16 vCPUs (AMD EPYC, Intel Xeon).", "levels of the glass in our DFT code, once with HSE06 and twice with dielectric-dependent PBE0, 6 runs (94 atoms): 397 to 1,052 s each on 16 vCPUs (AMD EPYC, Intel Xeon).", "melt and quench of the insulator on the channel with PET-MAD, 10 runs (271 atoms): 1,220 to 4,034 s each on 16 vCPUs (AMD EPYC).", "r²SCAN relaxation of the stack in our DFT code, 10 runs (367 atoms): 271 to 783 s each on 16 vCPUs (AMD EPYC, Intel Xeon)."]}